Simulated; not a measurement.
{"formula": "Sc2Cu2Zn", "space_group": "Immm", "property": "optical response and colour of a metal", "method": {"name": "r²SCAN", "program": "dft", "known_error": "In our tests on 21 metals, its reflectance near 633 nm missed the measured one by 4 percentage points in the median, but by 19 to 28 in copper, TiN and AuAl₂, and in an earlier test by 38 in VN."}, "notes": ["The spectrum is that of independent particles, without local fields or spin–orbit coupling. The free electrons' damping isn't calculated, but taken as 0.1 eV. The transitions between bands are smeared by 0.1 eV, and their lifetimes, which would smooth peaks and dips, are left out.", "A reflectance is a flat surface's at normal incidence, and the colour is that of its mirror reflection in daylight. They and ε are means over polarisations. The film is free-standing and has that mean ε, and the sunlight is AM1.5G. The sphere is far smaller than the wavelength, and a value for a range is a mean over photon energy.", "r²SCAN puts the filled d bands of Cu too high, so any transitions from them begin too low, in a true metal by some tenths of an eV. These are the figures of the magnetic order that is given, and can change much with that order. The plasma energy and colour can be far off if the moments are false.", "The lowest plasmon is taken as the first energy at which ε₁ rises through zero with an ε₂ under 2, or under 5 if that zero is sharp. The strongest peak of energy loss can lie far higher. Over 8 eV ε₁ often grazes zero, so the plasmon can be many eV wide, and another zero could have counted. Its energy hasn't been tested against measurement."], "caution": "The crystal's structure or ground state is in some doubt; see the notes after the results.", "values": {"unscreened_plasma_energy_of_free_electrons_eV": 4.13, "least_unscreened_plasma_energy_over_polarisations_eV": 3.91, "polarisation_of_plasmon_and_onset": "along a", "lowest_plasmon_eV": 13.19, "interband_onset_eV": null, "reflectance_percent": {"450 nm": 45, "550 nm": 56, "633 nm": 65, "650 nm": 66}, "permittivity_at_633_nm": {"ε1": -9.7, "ε2": 12}, "interband_ε2": {"0.5 eV": 67, "0.75 eV": 71, "1 eV": 47, "1.25 eV": 30, "1.5 eV": 21, "2 eV": 12, "3 eV": 6.9, "5 eV": 9.0}, "plasmonic_quality_−ε1/ε2_at_633_nm": 0.78, "colour_CIELAB": {"L*": 80, "a*": 2, "b*": 12, "C*": 12}, "sunlight_absorbed_by_an_opaque_piece_percent": 35, "daylight_through_a_10_nm_film_percent": 38, "width_of_hyperbolic_range_eV": 0.0, "absorption_of_a_small_sphere_in_water_um2_per_um3": {"400 to 700 nm": 27, "700 to 1350 nm": 4.6}, "mean_interband_ε2_from_800_to_2500_nm": 47}, "structure": {"cell": {"a": 4.128, "b": 5.254, "c": 7.689}, "sites": [["Sc", "4i", 0, 0, 0.2962], ["Cu", "4g", 0, 0.2736, 0], ["Zn", "2b", 0, 0.5, 0.5]], "relaxed_in": "r²SCAN", "starting_structure": "a calculated one from the Alexandria database"}, "ground_state": {"method": "r²SCAN", "program": "dft", "energy_above_hull_meV_per_atom": 25, "magnetic_order": "ferromagnetic", "kind_of_order_is_decided_in_this_method": false}, "notes_on_the_results": {"notes": ["The free electrons' plasma energy is 4.13 eV (4.4 along a, 4.0 along b and 3.9 along c). The plasmon is given for light polarised along a, where the crystal conducts best. That polarisation's ε₁ first rises through zero at 2.42 eV, but with an ε₂ of 6.1 that is too damped to count as a plasmon. The lowest zero that is sharp, or has little loss, is the plasmon at 13.19 eV.", "Up to 8 eV, the mean ε₂ of the transitions between bands has a local peak of 9.1 at 5.0 eV. For light polarised along a, the ε₂ of the transitions between bands is already over 1 at 0.3 eV, the lowest energy that is looked at, so no onset is given. A clear window, in which it stays under 1 just above the plasmon, is looked for only where the plasmon lies under 5 eV.", "At 633 nm, by axis, ε is −5.6 + 6.2i along a, −15 + 16i along b and −8.7 + 15i along c. Depending on the polarisation, it reflects 60% along a, 72% along b and 63% along c, a contrast of 12 points.", "The absorption of a small sphere of it in water has no strong, clear peak between 0.5 and 5 eV. The sphere's plasmon needs ε₁ near −3.5 and a small ε₂.", "From 2.43 eV to 5.24 eV, ε₁ is negative for one polarisation and positive for another. But to count as hyperbolic it has to be larger in size than ε₂ in both, and no such range is 0.05 eV wide. Within that stretch it comes nearest at 2.84 eV, where ε is 3.2 + 7.1i along a, −4.9 + 5.9i along b and −1.1 + 6.5i along c.", "The remaining notes are on the crystal's structure and ground state.", "The magnetic order is undecided, since the lowest states are too close to rank with confidence. DFT often gives a metal weak moments that the real one lacks, so this one's may not be real."]}, "run_times": {"this_property": ["r²SCAN single point with independent-particle optics (5 atoms, 1,152 k-points, 576-point k-mesh for the optics, 74 bands, k·p interpolation between the k-points, spin-polarised): 2.6 min on 4 vCPUs (AMD EPYC)."]}}